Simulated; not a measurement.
{"material": "amorphous SiO₂/largely crystalline HfO₂ with an oxide layer of 50% Bi and 50% Sn, at 3.6×10¹⁴ cations/cm²", "family": "thinner and thicker dipole layers between amorphous silica and largely crystalline hafnia", "design": {"dopant": "Bi", "codopant": "Sn", "share": 50, "cations": 4}, "added_cations_1e14_per_cm2": {"Bi": 1.81, "Sn": 1.81}, "method": "Learned potentials made this structure. NEP89 quenched the two films, and PET-MAD relaxed them, and then, with every mass set to 25 u, melted the middle of the stack at 5000 K, held it at 3200 K for 4.5 ps, cooled it to 1400 K in 9 ps and then to 100 K, and relaxed it. r²SCAN in our DFT code at 500 eV (PAW, Γ point, dipole correction) then relaxed it for up to 12 steps, towards 0.12 eV/Å. Atoms tagged 0 stayed where the potentials put them, and those tagged 2 moved as one body. The undoped stacks' and crystalline oxides' values were calculated beforehand in our DFT code, with the same PAW files. A threshold shift is the vacuum step of a blank, which is the same stack with a layer of HfO₂, less this stack's. The blank's layer has as many cations as this one. What HSE06 adds to the blank is taken from a blank with eight. No cell was tested for whether bonds still join the silica to the hafnia.", "check_against_measurements": {"summary": "At these doses this method failed its check, on La, Al and Y. With 4 cations their shifts from the blank were 0.165 V off (root mean square), where predicting no shift gives 0.166, and with 12 they were 0.37 V off, against 0.29. From the stack with no layer, which wasn't the check's zero, they were 0.05 and 0.20 V off. At both doses the three came out in the measured order, and differences between them were 0.04 and 0.31 V off, against 0.26 and 0.47 for predicting none. The measured values were interpolated or scaled from other doses. The other elements, and the gap, thickness and energy, are unchecked.", "properties": {}}, "limits": "There is no silicon channel, gate metal or fixed charge, and the layer was put at the interface by hand. The potentials have no explicit long-range electrostatics. PET-MAD's energies favour large dipoles more than r²SCAN's do, so it probably exaggerates differences between layers. The slab's free faces can set its gap. The melt's height is fixed by an assumed volume for each oxide, which the added thickness mostly repeats.", "zero_of_the_shifts": "The blank only adds HfO₂ to HfO₂, which should shift nothing, yet its vacuum step lies 0.21 ± 0.05 V from that of the stack with no layer, for an unknown cause. So the zero of these shifts is unsure by about that much, and those from the blank were mostly more negative than the measured ones. This layer's mean shift is negative from the blank and positive from the stack with no layer, so the calculation doesn't show which way it moves a threshold.", "cells": 123, "threshold_shift_V": {"mean": -0.192, "standard_error": 0.061}, "added_thickness_angstrom": {"mean": 1.526, "standard_error": 0.024}, "slab_gap_r2SCAN_plus_HSE06_opening_eV": {"mean": 4.204, "standard_error": 0.07}, "energy_per_cation_from_crystalline_oxide_eV": {"mean": 0.101, "standard_error": 0.068}, "single_cells_shifts_V": [-0.26, 0.14, -0.62, 0.31, -0.7, -1.39, -0.22, -0.02, 0.34, -0.67, -0.86, 0.16, -0.12, -0.54, -0.6, -0.43, 0.7, 0.22, 1.1, -0.43, -0.1, -1.74, -1.21, 0.78, 0.15, 0.76, 0.46, -0.66, 0.62, 0.2, -0.43, -0.64, -1.13, -0.69, -0.82, 1.01, -0.7, -0.38, -0.7, -0.09, -0.22, -0.5, 0.51, 0.55, 0.07, 0.19, -0.74, 1.46, -0.69, -1.35, 0.18, 0.73, 0.34, -0.9, -0.91, 0.92, -0.89, 0.07, 0.16, 0.43, -1.58, -0.08, -0.04, -0.14, -0.44, -0.73, 1.61, -0.69, 1.56, -0.57, 0.18, 0.16, -0.13, -0.11, -0.52, -0.58, -1.0, 0.89, 0.35, -0.27, -0.48, 0.51, -0.5, -0.66, -1.43, -0.04, 1.44, -1.31, -0.7, 0.6, -1.47, 0.14, -0.94, -1.14, -0.87, -0.54, 0.32, -0.61, -0.16, -0.45, -0.12, -0.74, 0.1, -0.39, 0.46, 0.03, -0.15, -0.7, -0.03, 0.06, -0.29, -0.2, 0.34, -0.75, -0.9, -0.49, -0.6, 0.23, 0.36, 0.33, -0.59, 1.05, -0.38], "report": "Means over 123 cells, each ± its standard error. Learned potentials melted, quenched and relaxed them, and r²SCAN relaxed their middles further.\nLeft out: 5 because the gap was under 0.2 eV.\nThreshold shift from the blank: −0.19 ± 0.06 V. Single cells scatter by 0.68 V, with quartiles of −0.68, −0.22 and +0.21 V.\nThat is a dipole of −0.14 ± 0.04 D for each added cation, counted positive where the hafnia's side is positive.\nFrom the stack with no layer, the shift would be +0.01 ± 0.06 V. At this dose that zero came nearer the measurements, on the three elements that were compared. The two zeros give opposite signs here.\nFormal ionic charges on the same atoms, with no electronic screening, would give −2.48 ± 0.40 V from the blank.\nIn 4 of the cells, HSE06 at fixed atoms moves the shift by −0.02 ± 0.03 V. That isn't included.\nNo measured shift was compared for Bi.\nNo measured shift was compared for Sn.\nBi: effective coordination number 3.5, with Bi–O bonds of 2.18 Å. Of its oxygens, 36% also bind Si and 68% Hf. Its depths have a standard deviation of 1.7 Å.\nSn: effective coordination number 4.7, with Sn–O bonds of 2.01 Å. Of its oxygens, 40% also bind Si and 63% Hf. Its depths have a standard deviation of 1.8 Å.\nAgainst the stack with no layer, Si–O–Si bridges change by −0.9 ± 0.2 a cell, and oxygens on just one Si by +2.0 ± 0.4. Against the blank, whose HfO₂ itself opens about two bridges, they change by +0.6 ± 0.2 and −1.1 ± 0.4.\nCells with an O–O bond: 1.\nThickness added to the stack with no layer: +1.53 ± 0.02 Å. The melt was held 1.47 Å taller, by an assumed 40.5 Å³ for each added cation with its oxygen, so this thickness mostly repeats an input.\nGap of the whole slab: 4.20 ± 0.07 eV, against 5.13 in the blank. It is r²SCAN's mean of 3.18 eV, plus the 1.02 eV that HSE06 adds in 4 of the cells.\nIn r²SCAN the highest filled state lies 92% on O, with 34% in the two unmelted outer layers. In r²SCAN the lowest empty state lies 51% on O, 23% on Sn, 14% on Bi, 10% on Hf, with 6% in the two unmelted outer layers. A state's shares are as our DFT code divides it among the atoms, and another division would give other shares.\nEnergy to take in a cation from Bi₂O₃ (space group 14, relaxed in r²SCAN in VASP) and SnO₂ (space group 136, relaxed in r²SCAN in VASP): +0.10 ± 0.07 eV. It includes what the fast quench leaves in the glass.\nThe blank's layer has as many cations as this one. What HSE06 adds to the blank is taken from a blank with eight. No cell was tested for whether bonds still join the silica to the hafnia.\nr²SCAN's root mean square force on the melted atoms was 0.20 eV/Å before it relaxed them. The largest force left in a cell has a median of 0.11 eV/Å, and is at most 3.92.", "run_times": ["melt and quench of 2 cells with the learned potential PET-MAD, 64 runs (155 atoms): 1,879 to 5,284 s each on 4 vCPUs (AMD EPYC, Intel Xeon).", "r²SCAN relaxation in our DFT code, 128 runs (155 atoms): 81 to 1,087 s each on 16 vCPUs (AMD EPYC, Intel Xeon).", "HSE06 single point in our DFT code, 4 runs (155 atoms): 502 to 830 s each on 16 vCPUs (AMD EPYC, Intel Xeon)."]}